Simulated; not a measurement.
{"title": "H₂S(g) → SH* + H*, at the two atoms of one dimer (bare Ga and bare As) on GaAs(001)-c(4×4)α", "sort": "dissociative adsorption", "process": "epitaxy on GaAs from the vapour, or its doping, pretreatment or contamination", "equation": "H₂S(g) → SH* + H*", "surface": "GaAs(001)-c(4×4)α: blocks of three Ga–As dimers on a whole layer of As. It is clean. The site is the two atoms of one dimer (Ga and As), which are bare. That dimer is the middle one of its block. In the equation, * marks a group on the surface.", "molecules": ["hydrogen sulfide"], "series": [{"series": "dissociative adsorption, as the face changes (reaction: H₂S(g) → SH* + H*; crystal: GaAs; cover of the other sites: none)", "what_changes": "the face", "here": "(001)-c(4×4)α, at the two atoms of one dimer (bare Ga and bare As)"}, {"series": "dissociative adsorption, as the reaction changes (crystal: GaAs; face: (001)-c(4×4)α; cover of the other sites: none; at the two atoms of one dimer (bare Ga and bare As))", "what_changes": "the reaction", "here": "H₂S(g) → SH* + H*"}], "method": {"slab": "The slab has 8 atomic layers, and was built at the bulk's r²SCAN+rVV10 lattice constants. Its lowest two layers are held, as is the underside's ending of H on three dangling bonds in four. The top's reconstruction and cover were chosen, and weren't tested against others. For this record DFT relaxed all but the 28 held atoms of the slab's 74 (Ga₂₇As₃₅H₁₂), in a periodic cell of 11.30 by 11.30 Å at 90° (1.28 nm²) that is 25 Å high.", "dft": "Plane-wave PAW DFT in our DFT code, with a cutoff of 510 eV (around which the plane waves fade out), a 2×2 mesh of k-points shifted from Γ by 0.5 and 0.5 of a step, Gaussian smearing of 0.02 eV and a dipole correction. Each gas is one molecule in a box, at the same cutoff. Structures were converged on r²SCAN+rVV10's own forces, to 0.03 eV/Å unless a doubt says otherwise, by our optimiser, in which a learned potential only chooses the next point. Each energy is then a single point with a search for lower electronic states, magnetic ones included. The values in HSE06-D3(BJ), rev-vdW-DF2 and RPBE are such single points on r²SCAN+rVV10's structures, and not those methods' own minima or saddles. RPBE has no dispersion term, so can put a state that dispersion binds, as it does a large adsorbed molecule, far too high.", "search": "Paths were searched with the potential PET-MAD (PET-MAD-S 1.6, learned from r²SCAN without spin), with D3(BJ) added. From 2 choices of reacting atoms it relaxed 96 poses with the bonds half made, tried to climb from 8 of them to saddles, and drove the bonds from 10 other starts, and found 11 paths, repeats included. The choices were of these sorts: SH goes to the Ga atom and H to the As atom; SH goes to the As atom and H to the Ga atom. One of the lowest paths was then tried in DFT. Each saddle has a negative curvature in DFT, and was followed down on both sides. A lower path, or another reaction altogether, may exist. Any barrier between the gas and the path's start wasn't searched for in DFT.", "zero_point_terms": "They are harmonic, from the vibrations of 9 atoms at and around the reacting bonds, with all the others held. Each is for r²SCAN+rVV10's own states, and needn't suit a method whose value is between others.", "warnings": "The optimiser's points go through the program's interface for dynamics, which can warn of a trajectory's energy whenever the search jumps to an unrelated structure. A real change of electronic state at a given structure shows against its single point, and is then listed as a doubt."}, "known_errors": ["This sort of step missed our check against measurements. Against 3 measured activation energies of hydrides' and HCl's sticking on Si(001) and Ge(001), with zero-point terms added and the lowest of our mechanisms for each, r²SCAN+rVV10 was off by 0.33 eV on average (98% of their mean size), and too low in each. On the same structures the error was 0.26 eV (77%) in HSE06-D3(BJ), 0.21 eV (62%) in rev-vdW-DF2, 0.19 eV (57%) in RPBE. An apparent activation energy of sticking is only a rough measure of the saddle's energy from the gas.", "In 94 random steps of this kind, a second search with two to four times the tries found a path more than 0.1 eV lower, or one with no barrier, in 6, where barriers averaged 1.0 eV. Six slower ones hadn't ended, and neither search can find a mechanism that wasn't among its routes.", "On our structures, mostly of non-metals, VASP's single points repeated 133 of r²SCAN+rVV10's barriers to 0.008 eV on average (1% of their mean size), and 159 reaction energies to 0.012 eV (1%). A finer k-mesh moved such values by under 0.01 eV on average (under 1%), and by 0.17 eV at most.", "Energies are electronic ones, extrapolated to no smearing, with no zero-point, thermal or entropy terms and no spin–orbit coupling. They hold for this slab and coverage, and the slab's size wasn't varied for this case."], "reacting_bonds": {"site_and_mechanism": "SH goes to the Ga atom and H to the As atom", "bonds_to_form": ["S75–Ga4", "H76–As6"], "bonds_to_break": ["S75–H76"]}, "outcome": "One saddle was found on the path.", "values": [{"quantity": "barrier", "definition": "The energy of the saddle less that of the adsorbed complex. The path itself starts 0.07 eV above the latter, and no barrier between those two was calculated.", "eV": {"r²SCAN+rVV10": 0.74, "HSE06-D3(BJ)": 0.79, "rev-vdW-DF2": 0.73, "RPBE": 0.77}, "agreement": "The slab's 3 methods with dispersion span 0.06 eV, or 8% of r²SCAN+rVV10's value.", "zero_point_term_to_add_eV": {"r²SCAN+rVV10": -0.1}}, {"quantity": "saddle's energy from the gas", "definition": "The energy of the saddle less that of the reactants apart. It's negative where the saddle lies below the gas's level.", "eV": {"r²SCAN+rVV10": 0.07, "HSE06-D3(BJ)": 0.05, "rev-vdW-DF2": 0.18, "RPBE": 0.57}, "agreement": "The slab's 3 methods with dispersion agree on the sign, and span 0.13 eV. RPBE, without dispersion, has the same sign as r²SCAN+rVV10.", "zero_point_term_to_add_eV": {"r²SCAN+rVV10": -0.02}}, {"quantity": "reverse barrier", "definition": "The energy of the saddle less that of the path's end.", "eV": {"r²SCAN+rVV10": 0.84, "HSE06-D3(BJ)": 0.9, "rev-vdW-DF2": 0.76, "RPBE": 0.84}, "agreement": "The slab's 3 methods with dispersion span 0.14 eV, or 17% of r²SCAN+rVV10's value.", "zero_point_term_to_add_eV": {"r²SCAN+rVV10": -0.07}}, {"quantity": "adsorption energy", "definition": "The energy of the adsorbed complex less that of the reactants apart. It's negative where the gas binds, before it reacts. Only places near the reacting sites were searched.", "eV": {"r²SCAN+rVV10": -0.67, "HSE06-D3(BJ)": -0.73, "rev-vdW-DF2": -0.54, "RPBE": -0.2}, "agreement": "The slab's 3 methods with dispersion agree on the sign, and span 0.19 eV, or 28% of r²SCAN+rVV10's value. RPBE, without dispersion, has the same sign as r²SCAN+rVV10.", "zero_point_term_to_add_eV": {"r²SCAN+rVV10": 0.08}}, {"quantity": "reaction energy", "definition": "The energy of the path's end less that of the reactants apart. It's negative where the step releases energy. The product is the minimum in which this path ends, and may not be the lowest.", "eV": {"r²SCAN+rVV10": -0.77, "HSE06-D3(BJ)": -0.84, "rev-vdW-DF2": -0.57, "RPBE": -0.27}, "agreement": "The slab's 3 methods with dispersion agree on the sign, and span 0.27 eV, or 35% of r²SCAN+rVV10's value. RPBE, without dispersion, has the same sign as r²SCAN+rVV10.", "zero_point_term_to_add_eV": {"r²SCAN+rVV10": 0.04}}], "rate_constants": {"about": "log₁₀ of rates in s⁻¹ over one saddle at one site, by harmonic transition-state theory. Each takes its method's energies, and r²SCAN+rVV10's quantum vibrations of the atoms that the zero-point terms cover, with those under 50 cm⁻¹ raised to that. The spread is that of the methods with dispersion. It isn't the whole error, since tunnelling, other paths, anharmonic motion and the other atoms' entropy are left out. None is given where a barrier is too low for the theory, or from a molecule that the method binds by under 3kT. They haven't been checked against measurements, and aren't rates of growth or etching.", "tables": [{"of": "From the gas over the saddle. It's for a free site and an ideal gas at 1 Torr, and holds while adsorbed molecules mostly desorb again. None is given where they would mostly fill the site.", "rates": [{"celsius": 400, "log10_per_second": {"r²SCAN+rVV10": 1.7, "HSE06-D3(BJ)": 1.9, "rev-vdW-DF2": 0.9, "RPBE": -2.0}, "spread_in_decades": 1.0}, {"celsius": 550, "log10_per_second": {"r²SCAN+rVV10": 1.9, "HSE06-D3(BJ)": 2.0, "rev-vdW-DF2": 1.2, "RPBE": -1.2}, "spread_in_decades": 0.8}, {"celsius": 700, "log10_per_second": {"r²SCAN+rVV10": 2.0, "HSE06-D3(BJ)": 2.1, "rev-vdW-DF2": 1.5, "RPBE": -0.6}, "spread_in_decades": 0.6}]}, {"of": "From the adsorbed complex over the saddle. The molecule can desorb instead, so this doesn't rank gases by how readily they react.", "rates": [{"celsius": 400, "log10_per_second": {"r²SCAN+rVV10": 7.2, "HSE06-D3(BJ)": 6.9, "rev-vdW-DF2": 7.3, "RPBE": null}, "spread_in_decades": 0.4}, {"celsius": 550, "log10_per_second": {"r²SCAN+rVV10": 8.1, "HSE06-D3(BJ)": 7.8, "rev-vdW-DF2": 8.2, "RPBE": null}, "spread_in_decades": 0.4}, {"celsius": 700, "log10_per_second": {"r²SCAN+rVV10": 8.7, "HSE06-D3(BJ)": 8.5, "rev-vdW-DF2": 8.8, "RPBE": null}, "spread_in_decades": 0.3}]}, {"of": "Backwards from the path's end over the saddle.", "rates": [{"celsius": 400, "log10_per_second": {"r²SCAN+rVV10": 6.5, "HSE06-D3(BJ)": 6.1, "rev-vdW-DF2": 7.1, "RPBE": 6.5}, "spread_in_decades": 1.0}, {"celsius": 550, "log10_per_second": {"r²SCAN+rVV10": 7.6, "HSE06-D3(BJ)": 7.3, "rev-vdW-DF2": 8.1, "RPBE": 7.6}, "spread_in_decades": 0.8}, {"celsius": 700, "log10_per_second": {"r²SCAN+rVV10": 8.4, "HSE06-D3(BJ)": 8.1, "rev-vdW-DF2": 8.8, "RPBE": 8.4}, "spread_in_decades": 0.7}]}]}, "states": {"about": "All of these are r²SCAN+rVV10's, unless a key names another method. An atom's number is its place in the cell, and a bonded neighbour is any atom within about 1.3 times the sum of the covalent radii, which at a saddle can be a mere contact. Energies count from the surface before the step, with any arriving gas far away. An imaginary wavenumber is from DFT's curvature along a direction that the optimiser's model gave, so its size is a lower limit. Stiff vibrations are the harmonic ones above 1300 cm⁻¹, of the atoms around the reacting bonds alone. Bader's charges are left out where their basins were doubtful, and on a slab with covalent bonds between like atoms, where their signs can mislead. Löwdin's are on another scale, and are too positive by the electrons that their orbitals miss, as their mean shows. A slab's gap and edges are those of the whole thin slab at its k-points, surface states and underside included, so they aren't the material's own. Those points omit Γ, so they can overstate even the slab's gap, and serve only to compare states. Where a molecule has no bound empty level, its LUMO is a state of its box. The dipole is the whole cell's, and is positive where its positive end is on top.", "in_order": [{"state": "the surface before the step", "is": "a minimum", "bonded_neighbours_Å": {"Ga4": "As10 2.40, As11 2.40, As6 2.47", "As6": "Ga4 2.47, As12 2.50, As14 2.51"}, "loewdin_charges_e": {"Ga4": 0.25, "As6": 0.02, "mean of all atoms": 0.03}, "gap_eV": {"r²SCAN+rVV10": 1.15, "HSE06-D3(BJ)": 1.6}, "band_edges_from_the_vacuum_eV": {"r²SCAN+rVV10": {"highest_filled": -4.95, "lowest_empty": -3.79}, "HSE06-D3(BJ)": {"highest_filled": -5.14, "lowest_empty": -3.54}}, "dipole_e_Å": -0.17}, {"state": "the arriving gas", "is": "a molecule of H₂S", "lengths_Å": {"S75–H76": 1.34}, "stiff_vibrations_per_cm": [2704, 2718], "bonded_neighbours_Å": {"S75": "H76 1.34, H77 1.34", "H76": "S75 1.34"}, "loewdin_charges_e": {"S75": -0.18, "H76": 0.17, "mean of all atoms": 0.05}, "homo_lumo_gap_eV": {"r²SCAN+rVV10": 6.17, "HSE06-D3(BJ)": 6.45}}, {"state": "the adsorbed complex", "is": "a minimum off the path, the lowest that was found with the gas whole, which may lie at another site", "energy_eV": -0.67, "lengths_Å": {"S75–H76": 1.35, "S75–Ga4": 2.6, "H77–Ga4": 2.95}, "stiff_vibrations_per_cm": [2643, 2666], "bonded_neighbours_Å": {"Ga4": "As10 2.42, As11 2.42, As6 2.50, S75 2.60", "S75": "H76 1.35, H77 1.35, Ga4 2.60", "H76": "S75 1.35", "H77": "S75 1.35"}, "loewdin_charges_e": {"Ga4": 0.15, "S75": 0.08, "H76": 0.18, "H77": 0.19, "mean of all atoms": 0.03}, "gap_eV": {"r²SCAN+rVV10": 1.16, "HSE06-D3(BJ)": 1.6}, "dipole_e_Å": 0.21}, {"state": "the path's start", "is": "a minimum", "energy_eV": -0.6, "lengths_Å": {"S75–Ga4": 2.62, "H76–As6": 3.52, "S75–H76": 1.35}}, {"state": "the saddle", "is": "a saddle", "energy_eV": 0.07, "lengths_Å": {"S75–Ga4": 2.39, "H76–As6": 1.72, "S75–H76": 1.83}, "angles_deg": {"H76–S75–Ga4": 73, "S75–H76–As6": 131}, "imaginary_wavenumber_per_cm": 789, "stiff_vibrations_per_cm": [2668], "bonded_neighbours_Å": {"Ga4": "S75 2.39, As10 2.41, As11 2.42, As6 2.49", "As6": "H76 1.72, As14 2.48, As12 2.48, Ga4 2.49", "S75": "H77 1.35, Ga4 2.39", "H76": "As6 1.72"}, "loewdin_charges_e": {"Ga4": 0.2, "As6": 0.06, "S75": -0.13, "H76": 0.1, "mean of all atoms": 0.03}, "gap_eV": {"r²SCAN+rVV10": 1.06, "HSE06-D3(BJ)": 1.5}, "dipole_e_Å": -0.13}, {"state": "the path's end", "is": "a minimum", "energy_eV": -0.77, "lengths_Å": {"S75–Ga4": 2.22, "H76–As6": 1.51, "S75–H76": 4.03}, "stiff_vibrations_per_cm": [2171, 2676], "bonded_neighbours_Å": {"Ga4": "S75 2.22, As11 2.43, As10 2.43, As6 2.63", "As6": "H76 1.51, As12 2.47, As14 2.47, Ga4 2.63", "S75": "H77 1.34, Ga4 2.22", "H76": "As6 1.51"}, "loewdin_charges_e": {"Ga4": 0.23, "As6": 0.21, "S75": -0.23, "H76": 0.06, "mean of all atoms": 0.03}, "gap_eV": {"r²SCAN+rVV10": 1.06, "HSE06-D3(BJ)": 1.51}, "dipole_e_Å": -0.26}]}, "structures": {"about": "Positions in Å of the reacting groups and the atoms that hold them, with the vacuum along +z. The slab is periodic in its plane, so two bonded atoms may be printed a cell apart. The minima and saddles are r²SCAN+rVV10's.", "the path's start": "Ga4 6.45 6.45 16.36; As6 8.19 8.19 16.77; As10 7.13 4.32 15.43; As11 4.33 7.14 15.43; As12 9.85 7.10 15.25; As14 7.10 9.85 15.25; S75 5.80 5.72 18.78; H76 6.54 6.63 19.46; H77 6.76 4.78 18.88", "the saddle": "Ga4 6.33 6.33 16.48; As6 8.09 8.09 16.50; As10 7.13 4.30 15.44; As11 4.30 7.13 15.45; As12 9.94 7.05 15.23; As14 7.04 9.95 15.22; S75 6.51 6.53 18.85; H76 7.69 7.74 18.14; H77 7.52 5.65 18.94", "the path's end": "Ga4 6.16 6.18 16.71; As6 8.03 8.02 16.46; As10 7.13 4.34 15.43; As11 4.34 7.13 15.42; As12 9.93 7.05 15.22; As14 7.05 9.93 15.22; S75 5.77 6.01 18.89; H76 8.61 8.61 17.72; H77 6.92 5.36 19.15"}, "run_times": ["relaxations with the learned potential PET-MAD and D3(BJ) (74 atoms): 33 s on 8 vCPUs (Intel Xeon).", "search for the step's paths with the learned potential PET-MAD and D3(BJ) (77 atoms): 648 s on 16 vCPUs (AMD EPYC).", "r²SCAN+rVV10 relaxation in our DFT code, with the learned potential PET-MAD choosing the steps, 4 runs (74 to 77 atoms): 56 to 267 s each on 16 vCPUs (AMD EPYC, Intel Xeon).", "r²SCAN+rVV10 single point in our DFT code, with a search for lower electronic states, 7 runs (74 to 77 atoms): 117 to 612 s each on 16 vCPUs (AMD EPYC, Intel Xeon).", "r²SCAN+rVV10 relaxation of a molecule in our DFT code, with the learned potential PET-MAD choosing the steps (3 atoms): 16 s on 8 vCPUs (AMD EPYC).", "r²SCAN+rVV10 single point of a molecule in our DFT code, with a search for lower electronic states (3 atoms): 17 s on 8 vCPUs (AMD EPYC).", "r²SCAN+rVV10 search for saddles and their ends in our DFT code, with the learned potential PET-MAD choosing the steps (77 atoms): 653 s on 16 vCPUs (Intel Xeon).", "rev-vdW-DF2 single point of a molecule in our DFT code, with a search for lower electronic states (3 atoms): 11 s on 8 vCPUs (AMD EPYC).", "RPBE single point of a molecule in our DFT code, with a search for lower electronic states (3 atoms): 8 s on 8 vCPUs (AMD EPYC).", "HSE06-D3(BJ) single point of a molecule in our DFT code, with a search for lower electronic states (3 atoms): 14 s on 8 vCPUs (AMD EPYC).", "rev-vdW-DF2 single point in our DFT code, with a search for lower electronic states (74 atoms): 116 s on 16 vCPUs (AMD EPYC).", "RPBE single point in our DFT code, with a search for lower electronic states (74 atoms): 278 s on 16 vCPUs (Intel Xeon).", "HSE06-D3(BJ) single point in our DFT code, with a search for lower electronic states (74 atoms): 2,201 s on 16 vCPUs (Intel Xeon).", "rev-vdW-DF2 single points on 3 structures in our DFT code, with a search for lower electronic states (77 atoms): 623 s on 16 vCPUs (Intel Xeon).", "RPBE single points on 3 structures in our DFT code, with a search for lower electronic states (77 atoms): 1,085 s on 16 vCPUs (Intel Xeon).", "HSE06-D3(BJ) single points on 3 structures in our DFT code, with a search for lower electronic states (77 atoms): 70 s on one H100.", "r²SCAN+rVV10 force constants by finite differences in our DFT code, 4 runs (74 to 77 atoms): 439 to 1,245 s each on 16 vCPUs (AMD EPYC, Intel Xeon).", "r²SCAN+rVV10 force constants by finite differences in our DFT code (3 atoms): 31 s on 8 vCPUs (AMD EPYC)."]}